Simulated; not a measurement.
{"formula": "Na2S2O6·2H2O", "space_group": "Pnma", "property": "surface energy and band edges", "of": {"face": "(0 1 0)", "termination": "H, with H (out of NaH) at 0.60 Å, O at 0.84 Å, Na (out of NaH) at 1.97 Å and 2 O at 2.76 Å beneath it as cut"}, "method": {"name": "r²SCAN on a slab, with HSE06 for the band edges that are marked so", "program": "dft", "known_error": "In our tests on ten faces, ionisation energies were on average 0.4 eV off in HSE06 and 0.8 in r²SCAN, and up to 1.1 and 1.7 too low (MgO), and seven faces' affinities 0.3 and 0.4 eV off on average, and up to 0.9 and 1.2; the surface energy is untested."}, "notes": ["The cut isn't flat, but goes round some atoms.", "The cut breaks 5.9 Na–O (2.56 Å) bonds per nm², besides 11.8 H···O (1.81 to 1.97 Å) hydrogen bonds, for the two new faces together.", "The slab is bare and stoichiometric. A learned potential (PET-OMat) chose its cut and starting positions, from which r²SCAN relaxed it, with its middle held. A reconstruction may have been missed.", "The remaining notes are on the crystal's structure and ground state.", "The gap in r²SCAN is typically 20 to 30% too narrow, by our tests."], "caution": "Some of these results are doubtful; see the notes after them.", "values": {"surface_energy_J_per_m2": 0.36, "ionisation_energy_eV": 5.67, "electron_affinity_eV": -0.62, "ionisation_energy_hse06_eV": 6.35, "electron_affinity_hse06_eV": -0.99, "tensile_surface_stress_averaged_over_directions_N_per_m": -0.2, "outer_atoms_move_out_from_slab_middle_A": {"H": -0.08}}, "structure": {"cell": {"a": 6.433, "b": 10.688, "c": 10.516}, "sites": [["Na", "8d", 0.0664, 0.0608, 0.1528], ["H", "8d", 0.184, 0.5671, 0.3914], ["H", "8d", 0.2139, 0.1232, 0.7713], ["S", "4c", 0.2499, 0.25, 0.5437], ["S", "4c", 0.4935, 0.25, 0.0907], ["O", "4c", 0.0867, 0.25, 0.2825], ["O", "4c", 0.1421, 0.25, 0.6666], ["O", "8d", 0.1188, 0.635, 0.561], ["O", "8d", 0.1343, 0.6353, 0.0194], ["O", "8d", 0.2516, 0.0443, 0.8113]], "relaxed_in": "r²SCAN", "starting_structure": "a calculated one from the Materials Project", "slab": {"atoms": 128, "thickness_A": 21.4, "surface_cell": {"a": 6.43, "b": 10.52, "gamma": 90.0}}}, "ground_state": {"method": "r²SCAN", "program": "dft", "energy_above_hull_meV_per_atom": 29, "magnetic_order": "none"}, "notes_on_the_results": {"notes": ["Relaxing moves H atoms by up to 1.0 Å, so the values are of a face that has rearranged, and may no longer end as it was cut.", "The slab's lowest empty level lies 1.0 eV below the crystal's conduction band. It isn't counted as a state of the face, since it is bound by under 0.7 eV, if at all, and so probably spreads into the vacuum.", "The gap is wider than any in our tests, so the band edges may be off by more than in those.", "The surface stress isn't converged with thickness: a thinner slab gives 0.0 N/m.", "The remaining notes are on the crystal's structure and ground state.", "Learned potentials relaxed some other structures of this formula and put them higher, and DFT didn't calculate them, so one may still be lower."]}, "run_times": {"this_property": ["The learned potential PET-OMat, first guess at the structure, which DFT may not use (64 atoms): 61 s on 4 vCPUs (AMD EPYC).", "The learned potential PET-OMat, screening and relaxations of candidate slabs, 4 runs: from 6.2 min (at most 128 atoms, 1 face) to 26 min (at most 200 atoms, 6 faces) on 16 vCPUs, summing to 51 min.", "r²SCAN relaxation in a fixed cell, 8 runs (6 k-points, cell with vacuum): from 23 s (64 atoms, 7 steps) to 1.9 min (128 atoms, 8 steps) on 16 vCPUs, summing to 7.3 min.", "r²SCAN single point, 14 runs: from 9 s (64 atoms, 24 k-points) to 1.8 min (128 atoms, 8 k-points, cell with vacuum) on 16 vCPUs, summing to 7.1 min.", "r²SCAN single point (64 atoms, 4 k-points, cell with vacuum): 77 s on 4 vCPUs (Intel Xeon).", "r²SCAN single point with band energies, 4 runs (8 k-points, bands at 14 k-points, cell with vacuum): from 62 s (128 atoms) to 4.5 min (192 atoms) on 16 vCPUs, summing to 9.3 min.", "r²SCAN single point with band energies, 2 runs (64 atoms, 12 k-points, bands at 1 k-point): 47 to 59 s each on 4 vCPUs (Intel Xeon).", "HSE06 single point with band energies (64 atoms, 12 k-points, bands at 1 k-point): 43 s on 32 vCPUs (Intel Xeon).", "HSE06 single point, 4 runs (cell with vacuum): from 61 s to 2.3 min (both of those: 128 atoms, 2 k-points) on 16 vCPUs, summing to 7.2 min.", "Together these used 22 vCPU-hours.", "These runs were for 4 cuts of its faces together."]}}